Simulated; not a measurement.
{"formula": "GaAl3P4", "space_group": "P-43m", "property": "a dopant's or impurity's charge states, levels and formation energy", "of": {"defect": "interstitial Cr"}, "series": ["Guests between the atoms in GaAl3P4 (P-43m)", "Cr between the atoms in different crystals"], "results": {"r²SCAN": {"method": {"name": "r²SCAN supercell at one k-point, searched from several starting structures in PBEsol, corrected for its size, and set against HSE06's band edges, with the energies of the states that are stable or nearly so from a larger supercell of 96 atoms", "program": "VASP 6.6.1 for the supercells and the alignment of the band edges, and our DFT code for the host's permittivities, gap in HSE06 and competing phases, with our own scripts for the search, the relaxations and the size correction", "known_error": "As it's run here, against 10 measured levels of interstitials (all in Si or Ge), this method was 0.08 eV off on average, or 7% of the gap (18% at worst), where guessing mid-gap is 27% off. Any that it didn't find in the gap (2) count as at its edge. That passed our mark. The tests of the method as it's run here weren't blind: the calculation, and our rules for which values count, were refined after results on those cases had been seen, though nothing was fitted to them. Formation energies were checked only for 8 interstitial 3d metals in Si, and were 0.43 eV (16%) from measured ones on average, and mostly too low.", "formation_energies": "They are VASP's, all raised by 0.04 eV, which is our DFT code's difference from it on single points at a charge of +1, each with its own elements. That is because VASP's PAW files here are lighter."}, "values": {"host_band_gap_in_HSE06_eV": 2.31, "stable_charges": [2, 1, 0], "transition_levels": [{"charges": "+2/+1", "above_valence_band_eV": 0.22, "below_conduction_band_eV": 2.08}, {"charges": "+1/0", "above_valence_band_eV": 2.24, "below_conduction_band_eV": 0.06}], "formation_energy_with_fermi_level_at_valence_band_top_eV": {"+3": 0.56, "+2": 0.29, "+1": 0.52, "0": 2.76}, "formation_energy_with_fermi_level_in_mid_gap_eV": 1.67, "growth_for_these_energies": {"favours_the_defect": "most", "chemical_potentials_from_elements_at_0_K_eV": {"Cr": -0.19}, "in_equilibrium_with": ["solid CrGa₄ from the Materials Project", "solid GaP from the Materials Project", "solid CrP from the Materials Project"]}, "unpaired_electrons": {"+2": 4, "+1": 5, "0": 4}, "capture_of_a_carrier": {"charge_before": 2, "captures": "electron", "zero_phonon_line_eV": 2.08, "relaxation_energy_eV": 0.15, "mean_phonon_energy_meV": 48, "huang_rhys_factor": 3.2, "classical_barrier_to_nonradiative_capture_eV": 6.09, "emission_peak_if_radiative_eV": 1.93, "emission_width_at_300_K_eV": 0.24}}, "bader_charges": {"method": "Bader's partition of r²SCAN's density in our DFT code, on VASP's structures and spins, in units of e. They are usually much smaller than formal charges.", "by_the_cell's_charge": {"+2": {"guest": 0.95, "nearest_neighbours": [{"element": "Ga", "count": 2, "mean_charge": 0.9, "in_the_perfect_crystal": 0.93}, {"element": "Al", "count": 4, "mean_charge": 2.2, "in_the_perfect_crystal": 2.21}, {"element": "P", "count": 4, "mean_charge": -1.83, "in_the_perfect_crystal": -1.89}]}, "+1": {"guest": 0.78, "nearest_neighbours": [{"element": "Ga", "count": 2, "mean_charge": 0.89, "in_the_perfect_crystal": 0.93}, {"element": "Al", "count": 4, "mean_charge": 2.2, "in_the_perfect_crystal": 2.21}, {"element": "P", "count": 4, "mean_charge": -1.92, "in_the_perfect_crystal": -1.89}]}, "0": {"guest": 0.71, "nearest_neighbours": [{"element": "Ga", "count": 2, "mean_charge": 0.86, "in_the_perfect_crystal": 0.93}, {"element": "Al", "count": 4, "mean_charge": 2.19, "in_the_perfect_crystal": 2.21}, {"element": "P", "count": 4, "mean_charge": -1.98, "in_the_perfect_crystal": -1.89}]}}}, "second_code": {"method": "Our DFT code repeated the stable states in r²SCAN as single points on VASP's structures and spins, with its own PAW files and its own energies of the elements. It then searched each for a lower electronic state, with the spin free and the atoms held. The structures, the band edges, any change in a larger supercell and any hydrogen-like estimate are taken from the first calculation, so those aren't checked.", "levels_above_valence_band": {"(+2/+1)": {"VASP_eV": 0.22, "dft_eV": 0.24, "difference_as_percent_of_the_gap": 0.9}, "(+1/0)": {"VASP_eV": 2.24, "dft_eV": 2.24, "difference_as_percent_of_the_gap": 0.0}}, "formation_energy_from_the_elements_in_mid_gap": {"VASP_eV": 1.44, "dft_eV": 1.48, "difference_as_percent": 3.1}, "search_by_charge": {"+2": "It found no state more than 0.05 eV lower.", "+1": "It found no state more than 0.05 eV lower.", "0": "It found no state more than 0.05 eV lower."}}}, "HSE06": {"method": {"name": "HSE06 supercell at one k-point, with the atoms relaxed from where r²SCAN left them after a search in PBEsol, and corrected for its size, with r²SCAN's changes of energy in a larger supercell of 96 atoms", "program": "Our DFT code, after the semilocal runs in VASP 6.6.1, with our own scripts for the search, the relaxations and the size correction", "known_error": "As it's run here, against 9 measured levels of interstitials (all in Si or Ge), this method was 0.13 eV off on average, or 12% of the gap (28% at worst), where guessing mid-gap is 26% off. Any that it didn't find in the gap (2) count as at its edge. That missed our pass mark, since it lacked over a fifth of the levels. It gave no value for 1 more. The tests of the method as it's run here weren't blind: the calculation, and our rules for which values count, were refined after results on those cases had been seen, though nothing was fitted to them."}, "values": {"host_band_gap_eV": 2.31, "stable_charges": [2, 1, 0], "transition_levels": [{"charges": "+2/+1", "above_valence_band_eV": 0.15, "below_conduction_band_eV": 2.15}, {"charges": "+1/0", "above_valence_band_eV": 2.24, "below_conduction_band_eV": 0.07, "doubt": "One of its states may have a widely spread carrier, so it is less sure"}], "capture_of_a_carrier": {"charge_before": 2, "captures": "electron", "zero_phonon_line_eV": 2.15, "relaxation_energy_eV": 0.16, "mean_phonon_energy_meV": 48, "huang_rhys_factor": 3.4, "classical_barrier_to_nonradiative_capture_eV": 6.01, "emission_peak_if_radiative_eV": 1.99, "emission_width_at_300_K_eV": 0.25}}}, "DD-RSH-CAM": {"method": {"name": "DD-RSH-CAM supercell at one k-point, with the atoms relaxed from where r²SCAN left them after a search in PBEsol, and corrected for its size, with r²SCAN's changes of energy in a larger supercell of 96 atoms", "program": "Our DFT code, after the semilocal runs in VASP 6.6.1, with our own scripts for the search, the relaxations and the size correction", "known_error": "As it's run here, against 9 measured levels of interstitials (all in Si or Ge), this method was 0.23 eV off on average, or 20% of the gap (54% at worst), and mostly too high, where guessing mid-gap is 26% off. Any that it didn't find in the gap (2) count as at its edge. That missed our pass mark, since it lacked over a fifth of the levels. It gave no value for 1 more. The tests of the method as it's run here weren't blind: the calculation, and our rules for which values count, were refined after results on those cases had been seen, though nothing was fitted to them."}, "values": {"stable_charges": null, "transition_levels": null}}}, "agreement": "The functionals r²SCAN and HSE06 agree that this defect can turn positive (a donor level), and that it is stable at a charge of +2, +1 and 0. A level counts here however deep it is, and needn't dope the crystal. The defect has no settled list of charges in DD-RSH-CAM. Of the levels that can be compared, (+2/+1) differs most: r²SCAN and HSE06 put it 10% and 6% of the way up their gaps, and differ by 4% of the gap. Levels that aren't settled in DD-RSH-CAM are left out of this comparison, and may differ more. These results aren't independent: the hybrids start from r²SCAN's structures and spins, or from each other's, and try no other charge, and r²SCAN takes HSE06's band edges.", "formation_energy_from_the_elements_in_mid_gap": {"about": "The guest comes from its element at 0 K, and any atom that it replaces returns to its own, so no compound limits their chemical potentials. The Fermi level is in the middle of HSE06's gap, and each method has its own lowest charge there. The elements have r²SCAN's structures and magnetic orders in each method, but for weak moments and moves worth under 0.05 eV, and any change that r²SCAN found in a larger supercell is added in each. Unless it's noted otherwise, the r²SCAN and rev-vdW-DF2 values are VASP's, shifted by our DFT code's difference from it on single points in r²SCAN. The HSE06 value comes from the same code and supercells as its levels, with no dispersion forces. The rev-vdW-DF2 value comes from single points in VASP on r²SCAN's structures and spins, at each charge within 0.5 eV of the lowest in r²SCAN. HSE06's and rev-vdW-DF2's formation energies haven't been checked against measurements. HSE06's value rests on elemental Cr, and a hybrid is poorly suited to a magnetic metal.", "r²SCAN": {"program": "VASP, shifted towards our DFT code", "charge": 1, "energy_eV": 1.48}, "HSE06": {"program": "our DFT code", "charge": 1, "energy_eV": 1.18, "by_charge_with_fermi_level_at_valence_band_top_eV": {"+2": -0.13, "+1": 0.02, "0": 2.26}}, "rev-vdW-DF2": {"program": "VASP, shifted towards our DFT code", "charge": 1, "energy_eV": 1.96}, "agreement": {"on_the_sign": "they agree", "spread_eV": 0.78, "spread_as_percent_of_the_mean_size": 51}}, "explaining_quantities": {"about": "These are for the first supercell, and the charges that came out stable, except those whose energy is only an estimate. Each functional relaxes from the last one's structure, and stops once it's predicted to gain under 8 meV more (16 in r²SCAN, after its first step), so distances may be a few hundredths of an Å off its own minimum, or still the last one's. One k-point can split bonds that should be equal, by as much as 6% for a soft centre in a narrow gap, and so a splitting of that size doesn't show a real distortion. A guest's move off its site may be false too. Orbitals are Kohn–Sham ones at the supercell's one k-point, which misses the band edges, and count from that functional's own valence-band top with no correction for the cell's charge, so they aren't transition levels. The nearest atoms needn't all be bonded.", "host_band_edges_on_r²SCAN's_structure_with_the_mean_potentials_aligned": {"r²SCAN": {"valence_band_top_eV": 0.0, "conduction_band_bottom_eV": 1.94}, "HSE06": {"valence_band_top_eV": -0.29, "conduction_band_bottom_eV": 2.02}}, "host_static_permittivity_in_r²SCAN_principal_values": [10.0, 10.0, 10.0], "r²SCAN": {"moments_and_shares": "within VASP's atomic spheres", "by_charge": {"+2": {"nearest_atoms_Å": {"P": [2.38, 2.4, 2.4, 2.41], "Ga": [2.84, 2.85], "Al": [2.85, 2.85, 2.86, 2.86]}, "largest_move_of_a_host_atom_Å": 0.12, "the_cell's_moment_μB": 4, "moment_on_the_guest_μB": 3.09, "highest_filled_orbital": {"eV": -0.03, "percent_on_the_guest": 61}, "lowest_empty_orbital": {"eV": 0.26, "percent_on_the_guest": 65}}, "+1": {"no_atom_moved_in_this_functional": true, "nearest_atoms_Å": {"P": [2.42, 2.42, 2.42, 2.42], "Al": [2.8, 2.81, 2.81, 2.81], "Ga": [2.81, 2.81]}, "largest_move_of_a_host_atom_Å": 0.07, "the_cell's_moment_μB": 5, "moment_on_the_guest_μB": 3.41, "highest_filled_orbital": {"eV": 0.36, "percent_on_the_guest": 68}, "lowest_empty_orbital": {"eV": 1.98, "percent_on_the_guest": 33}}, "0": {"no_atom_moved_in_this_functional": true, "nearest_atoms_Å": {"P": [2.41, 2.41, 2.43, 2.43], "Al": [2.77, 2.78, 2.78, 2.82], "Ga": [2.78, 2.78]}, "largest_move_of_a_host_atom_Å": 0.09, "the_cell's_moment_μB": 4, "moment_on_the_guest_μB": 3.22, "highest_filled_orbital": {"eV": 1.9, "percent_on_the_guest": 35}, "lowest_empty_orbital": {"eV": 2.09, "percent_on_the_guest": 29}}}}, "HSE06": {"moments_and_shares": "Hirshfeld's and Voronoi's, in our DFT code", "by_charge": {"+2": {"nearest_atoms_Å": {"P": [2.38, 2.41, 2.41, 2.42], "Ga": [2.84, 2.86], "Al": [2.84, 2.86, 2.86, 2.87]}, "largest_move_of_a_host_atom_Å": 0.12, "the_cell's_moment_μB": 4, "moment_on_the_guest_μB": 3.34, "highest_filled_orbital": {"eV": -0.39, "percent_on_the_guest": 24}, "lowest_empty_orbital": {"eV": 0.96, "percent_on_the_guest": 49}}, "+1": {"nearest_atoms_Å": {"P": [2.44, 2.44, 2.44, 2.44], "Al": [2.8, 2.81, 2.81, 2.81], "Ga": [2.82, 2.82]}, "largest_move_of_a_host_atom_Å": 0.08, "the_cell's_moment_μB": 5, "moment_on_the_guest_μB": 3.81, "highest_filled_orbital": {"eV": 0.12, "percent_on_the_guest": 39}, "lowest_empty_orbital": {"eV": 2.47, "percent_on_the_guest": 8}}, "0": {"nearest_atoms_Å": {"P": [2.43, 2.43, 2.44, 2.45], "Al": [2.79, 2.8, 2.8, 2.82], "Ga": [2.8, 2.8]}, "largest_move_of_a_host_atom_Å": 0.09, "the_cell's_moment_μB": 4, "moment_on_the_guest_μB": 3.67, "highest_filled_orbital": {"eV": 2.14, "percent_on_the_guest": 10}, "lowest_empty_orbital": {"eV": 2.55, "percent_on_the_guest": 7}}}}, "DD-RSH-CAM": {"moments_and_shares": "Hirshfeld's and Voronoi's, in our DFT code", "by_charge": {"+2": {"is_settled": false, "nearest_atoms_Å": {"P": [2.4, 2.43, 2.43, 2.44], "Al": [2.85, 2.86, 2.87, 2.88], "Ga": [2.85, 2.88]}, "largest_move_of_a_host_atom_Å": 0.13, "the_cell's_moment_μB": 4, "moment_on_the_guest_μB": 3.46, "highest_filled_orbital": {"eV": -0.59, "percent_on_the_guest": 7}, "lowest_empty_orbital": {"eV": 1.65, "percent_on_the_guest": 48}}, "+1": {"is_settled": false, "nearest_atoms_Å": {"P": [2.45, 2.45, 2.45, 2.45], "Al": [2.81, 2.81, 2.81, 2.82], "Ga": [2.82, 2.82]}, "largest_move_of_a_host_atom_Å": 0.09, "the_cell's_moment_μB": 5, "moment_on_the_guest_μB": 3.98, "highest_filled_orbital": {"eV": -0.1, "percent_on_the_guest": 29}, "lowest_empty_orbital": {"eV": 2.69, "percent_on_the_guest": 5}}, "0": {"is_settled": false, "nearest_atoms_Å": {"P": [2.44, 2.44, 2.45, 2.45], "Al": [2.79, 2.8, 2.81, 2.82], "Ga": [2.81, 2.81]}, "largest_move_of_a_host_atom_Å": 0.1, "the_cell's_moment_μB": 4, "moment_on_the_guest_μB": 3.9, "highest_filled_orbital": {"eV": 2.16, "percent_on_the_guest": 6}, "lowest_empty_orbital": {"eV": 2.75, "percent_on_the_guest": 4}}}}}, "structure": {"host": {"relaxed_in": "r²SCAN", "relaxed_by": "our DFT code", "cell": {"a": 5.473}, "sites": [["Ga", "1a", 0, 0, 0], ["Al", "3c", 0, 0.5, 0.5], ["P", "4e", 0.2502, 0.2502, 0.2502]], "starting_structure": "an ordered model of a disordered alloy, made by putting other elements into a structure from the Materials Project or the Crystallography Open Database and relaxing it with the learned potential PET-OMat"}, "defect_in_r²SCAN": {"supercell_vectors_Å": [[-5.473, -5.473, 5.473], [-5.473, 5.473, 5.473], [-5.473, 0.0, -10.945]], "the_16_nearest_atoms_from_the_guest_by_charge_Å": {"+2": [["P", -1.36, -1.38, -1.38], ["P", -1.35, 1.41, 1.4], ["P", 1.39, -1.38, 1.4], ["P", 1.39, 1.41, -1.38], ["Ga", -2.84, 0.0, -0.02], ["Al", 0.01, -2.85, 0.01], ["Al", 0.01, 0.01, -2.85], ["Ga", 2.85, 0.0, 0.01], ["Al", 0.01, -0.01, 2.86], ["Al", 0.01, 2.86, -0.01], ["P", -4.12, -1.37, 1.37], ["P", -4.11, 1.39, -1.39], ["P", -1.37, 1.39, -4.12], ["P", -1.38, -4.12, 1.39], ["P", 1.4, -4.12, -1.38], ["P", 1.39, -1.38, -4.13]], "+1": [["P", -1.39, -1.4, -1.4], ["P", -1.39, 1.4, 1.4], ["P", 1.39, -1.39, 1.4], ["P", 1.39, 1.4, -1.4], ["Al", 0.0, -2.8, 0.0], ["Ga", -2.81, 0.01, -0.01], ["Al", 0.01, 0.01, 2.81], ["Al", 0.0, 0.01, -2.81], ["Al", 0.0, 2.81, 0.0], ["Ga", 2.81, 0.01, 0.01], ["P", -4.12, -1.37, 1.37], ["P", -1.37, -4.12, 1.38], ["P", -1.37, -1.37, 4.12], ["P", -1.38, 4.12, -1.38], ["P", -1.38, 1.39, -4.11], ["P", 1.38, -4.12, -1.37]], "0": [["P", -1.38, -1.41, -1.39], ["P", 1.38, -1.41, 1.4], ["P", 1.39, 1.41, -1.41], ["P", -1.4, 1.4, 1.41], ["Al", 0.0, 2.77, 0.0], ["Ga", 2.78, 0.02, 0.01], ["Al", -0.01, 0.03, -2.78], ["Ga", -2.78, 0.03, -0.01], ["Al", 0.01, 0.03, 2.78], ["Al", 0.0, -2.82, 0.0], ["P", 1.36, -1.36, -4.11], ["P", 4.11, -1.36, -1.37], ["P", -1.36, -1.36, 4.11], ["P", -4.11, -1.36, 1.37], ["P", -1.37, 4.12, -1.37], ["P", 1.37, 4.12, 1.38]]}}}, "notes": {"on all the methods": ["Charges from +6 to −2 were calculated, in a supercell of 48 atoms whose images lie 9.5 Å apart. There, at one mean-value k-point, away from Γ, VASP relaxed 191 defect structures with PBEsol, and then, with r²SCAN, the best at each charge that the defect held. A relaxation stops, often at its first step in the second functional, once it is predicted to gain under 4 meV more in the first or 8 meV in the second (16 after its first step), and that gain is counted. One that runs out of steps may have up to 50 meV left. The size correction (after Kumagai and Oba) uses a static permittivity of 10.0. Of the structures in PBEsol, 112 began from random places, at charges of +3, +2, +1, 0 and −1. An earlier best structure at each such charge was also relaxed further in PBEsol, towards a tolerance of 0.2 meV. Where PBEsol left other forms near the best there, the lowest few were relaxed in r²SCAN too. Last, five in PBEsol began from the best structure of a nearby charge. That stage, with its finds carried to nearby charges, lowered the first supercell's own state by 0.18 eV at +3. Since the first supercell's size can decide between close structures, one more of them, at a charge of 0, was relaxed in r²SCAN in a larger one too. No clearly lower state came of that.", "Only its likeliest places and some random ones were calculated, so a lower one may have been missed.", "A guest that takes a host atom's site, and leaves that atom between the others, can count as this defect too, but the search often misses such forms. The values aren't compared with those of the two as separate defects, which may cost less.", "Every value leaves out spin–orbit coupling, which in r²SCAN narrows the host's gap by 0.02 eV (1%).", "The host was relaxed with its symmetry kept. On a coarser k-mesh that both codes took, VASP's gap with the supercell's PAW files differs from our DFT code's in HSE06 by +0.003 eV (+0.1%), and in DD-RSH-CAM by +0.009 eV (+0.4%).", "DD-RSH-CAM's share of exact exchange comes from the electronic permittivity in r²SCAN, and wasn't made self-consistent. Fitted to the screening in the random-phase approximation on r²SCAN's bands, its inverse range is 1.24 Å⁻¹.", "The search can still miss a lower structure. In 91 settled defects of a random sample, twelve further random starting structures at each charge that they held lowered the least energy at some Fermi level by over 0.1 eV in 11, in r²SCAN's first supercell. The median of those falls was 0.4 eV (17% of the gap), and the largest 1.9 eV. Counting unstable charges too, 27 of 424 states fell by over 0.1 eV. This record's search had one more round than was tested there, and how often that still misses a structure wasn't measured.", "At a charge of +3, the search's last stage replaced its earlier state, for a gain of under 0.5 eV. That earlier state could still be the lower in a larger supercell or a hybrid.", "To scale any error here, 0.1 eV is 4.3% of this crystal's gap in HSE06. The tests and other runs of ours that the methods' notes cite mostly used earlier builds of the programs."], "on r²SCAN": ["Aligned by the mean electrostatic potential, HSE06's valence-band top lies 0.29 eV below r²SCAN's, and its conduction-band bottom 0.08 eV above r²SCAN's, whose gap is 1.94 eV with the supercell's settings. Unless it is said below, a deep level stays put while those edges move, so its depth changes by that edge's shift.", "With r²SCAN, VASP also relaxed the states that are stable or nearly so in a larger supercell, of 96 atoms whose images lie 13.4 Å apart, and corrected them likewise. That changed their energies by +0.03 eV at +3, −0.10 eV at +2, −0.02 eV at +1, +0.06 eV at 0 and +0.09 eV at −1. The results include those changes, while the structures and the relaxation that follows a capture are the first cell's. Any other charge takes the change of the nearest one that was repeated. Counting from the valence-band top, the first cell alone gave (+2/+1) at 0.14 eV; (+1/0) at 2.17 eV.", "At a charge of 0 the electron has a wide orbital made of the band's own states, so that electron's energy is counted from the conduction-band bottom, and moves with it from r²SCAN to HSE06.", "At a charge of +2, with four unpaired electrons and 96% of the atoms' spin on one Cr, it has 4 P at 2.38 to 2.41 Å, 2 Ga at 2.84 Å and 4 Al at 2.85 Å. At a charge of +1, with five unpaired electrons and 93% of the atoms' spin on one Cr, it has 4 P at 2.42 Å, 4 Al at 2.81 Å and 2 Ga at 2.81 Å. At a charge of 0, with four unpaired electrons and 92% of the atoms' spin on one Cr, it has 4 P at 2.42 Å, 4 Al at 2.77 to 2.82 Å and 2 Ga at 2.78 Å.", "These energies put the crystal 3 meV per atom above its competing phases of other formulas, which is within the functional's error, so it is taken as level with them, which narrows the chemical potentials' range or fixes them. From its element at 0 K, whatever else that would form, it costs 0.19 eV less.", "At a charge of +2 the defect can capture an electron from the conduction-band bottom, which frees 2.08 eV. The atoms then move, by 0.9 amu^½ Å in mass-weighted distance, and give 0.15 eV to phonons, so the emission peaks at 1.93 eV. Of that relaxation, 0.04 eV is the correction for the cell's size, mostly for the ions' polarisation beyond it. The motion and its forces are only those within the cell. By the forces that set off that motion, the phonons' mean energy is 48 meV, and so the Huang–Rhys factor is 3.2. That makes the band 0.20 eV wide at half its height in the cold, and 0.24 eV at 300 K. The two states' parabolas cross 6.1 eV up, which is the classical barrier to capture without light. Any error in HSE06's gap passes into these energies. Stiff modes rule the phonons' mean energy, so the Huang–Rhys factor is a lower bound. This isn't the light of a transition within Cr's own d or f shells, which wasn't calculated. In our tests of an earlier version of this method in GaN, emission peaks were 0.15 to 0.9 eV too low, or 4 to 26% of its gap.", "Where Cr has a partly filled d or f shell, its levels are less sure, since r²SCAN misplaces such a shell. That near the valence-band top, and at so high a charge, (+2/+1) may not lie in the gap at all, given the error of the correction for the cell's size.", "With the Fermi level at the valence-band top, the formation energy is 4.82 eV at a charge of +6, 3.01 eV at +5, 1.59 eV at +4, 5.36 eV at −1 and 8.58 eV at −2. By these runs those charges are never stable, and in a larger cell the defect may not keep them.", "At a charge of +3, where it isn't stable, the last carriers may be the band's own, which only so small a cell holds near the defect. The size correction reaches 2.2 eV in the first supercell, so the energy at a charge of +3 is less sure. The level (+2/+1) lies inside r²SCAN's own valence band, and would leave the gap if it moved with that edge to HSE06's.", "The chemical potentials rest on energies at 0 K in r²SCAN, by our DFT code, of the elements, the host and any competing phases, each relaxed within its symmetry and searched for lower magnetic states in small cells. Those phases were picked from lists of known and predicted crystals by earlier calculations and learned potentials' estimates, so one may have been missed. Unmeasured cells that seem to be only the host with a little of the guest weren't counted.", "Only the nearest neighbours are listed, so longer bonds may be left out."], "on HSE06": ["Our DFT code then relaxed the perfect cell and ten of the defect's structures in HSE06, on the same lattice. The perfect cell's atoms hardly moved. The valence-band top and the gap of 2.31 eV are HSE06's by our DFT code for the crystal's own cell, whose atoms were relaxed likewise, but on a k-mesh and with its symmetry kept. That hardly changed the gap.", "A carrier is widely spread in the hybrid. Such an electron's level is less sure, and for interstitial 3d metals in Si has come out too shallow.", "At each structure's end our DFT code searched for a lower electronic state, with the net spin free. The atoms were held in that search, so it can miss a state that is lower only once they have moved. At a charge of −2 it found a state 0.17 eV lower, with a net moment of 4.0 μB, which isn't counted, since a carrier is in a band or a wide orbital there, which gains too much by exchange with itself in so small a cell.", "With r²SCAN, VASP also relaxed the states that are stable or nearly so in a larger supercell, of 96 atoms whose images lie 13.4 Å apart, and corrected them likewise. That changed their energies by +0.03 eV at +3, −0.10 eV at +2, −0.02 eV at +1, +0.06 eV at 0 and +0.09 eV at −1. HSE06 wasn't run in that cell, and its energies at those charges are given the same changes. Any other charge takes the change of the nearest one that was repeated.", "As the Fermi level rises through the gap, the defect's charge goes from +2 to +1, then 0. (+2/+1) lies 0.15 eV above the valence-band top and 2.15 eV below the conduction-band bottom. (+1/0) lies 2.24 eV above the valence-band top and 0.07 eV below the conduction-band bottom. No negative state was found to be stable in the gap (though the crossing (0/−1) lies only 0.26 eV inside the conduction band).", "Counting from the valence-band top, the study from r²SCAN's energies, in the same gap, has (+2/+1) at 0.22 eV; (+1/0) at 2.24 eV.", "At a charge of +2, with four unpaired electrons and 83% of the atoms' spin on one Cr, it has 4 P at 2.38 to 2.42 Å, 2 Ga at 2.84 to 2.86 Å and 4 Al at 2.84 to 2.87 Å. At a charge of +1, with five unpaired electrons and 76% of the atoms' spin on one Cr, it has 4 P at 2.44 Å, 4 Al at 2.81 Å and 2 Ga at 2.82 Å. At a charge of 0, with four unpaired electrons and 80% of the atoms' spin on one Cr, it has 4 P at 2.44 Å, 4 Al at 2.79 to 2.82 Å and 2 Ga at 2.80 Å.", "The defect's own relaxation in HSE06 gained 0.10 eV at +6, 0.01 eV at +5, 0.01 eV at +4, 0.01 eV at +3, 0.01 eV at +2, 0.01 eV at +1, 0.02 eV at 0, 0.01 eV at −1 and 0.03 eV at −2. At a charge of 0 a carrier has a wide orbital, which in so small a cell gains up to 0.13 eV too much by exchange with itself, so it may be bound that much less.", "At a charge of +2 the defect can capture an electron from the conduction-band bottom, which frees 2.15 eV. The atoms then move, by 0.9 amu^½ Å in mass-weighted distance, and give 0.16 eV to phonons, so the emission peaks at 1.99 eV. Of that relaxation, 0.04 eV is the correction for the cell's size, mostly for the ions' polarisation beyond it. The motion and its forces are only those within the cell. By the forces that set off that motion, the phonons' mean energy is 48 meV, and so the Huang–Rhys factor is 3.4. That makes the band 0.21 eV wide at half its height in the cold, and 0.25 eV at 300 K. The two states' parabolas cross 6.0 eV up, which is the classical barrier to capture without light. Any error in HSE06's gap passes into these energies. Stiff modes rule the phonons' mean energy, so the Huang–Rhys factor is a lower bound. This isn't the light of a transition within Cr's own d or f shells, which wasn't calculated. This hybrid's light, as it's calculated here, wasn't checked against measurement.", "Where Cr has a partly filled d or f shell, its levels are less sure, since its starting structures and spins come from semilocal functionals, and a hybrid too can misplace such a shell. That near the valence-band top, and at so high a charge, (+2/+1) may not lie in the gap at all, given the error of the correction for the cell's size.", "Only the nearest neighbours are listed, so longer bonds may be left out."], "on DD-RSH-CAM": ["Our DFT code then relaxed the perfect cell and ten of the defect's structures in DD-RSH-CAM, on the same lattice. The perfect cell's atoms moved by up to 0.01 Å, which gained 0.01 eV, and the defect's structures were given the same moves beforehand. The valence-band top and the gap of 2.46 eV are DD-RSH-CAM's by our DFT code for the crystal's own cell, whose atoms were relaxed likewise, but on a k-mesh and with its symmetry kept. That widened the gap by 0.01 eV. DD-RSH-CAM's share of exact exchange falls from 100% at short range to 13% at long range, which is the inverse of the crystal's electronic permittivity, and is half way between at 0.4 Å.", "At each structure's end our DFT code searched for a lower electronic state, with the net spin free. The atoms were held in that search, so it can miss a state that is lower only once they have moved. At a charge of +6 it found a state 0.47 eV lower, with a net moment of 0.0 μB, which isn't counted, since a carrier is in a band or a wide orbital there, which gains too much by exchange with itself in so small a cell. At a charge of −2 it found a state 0.35 eV lower, with a net moment of 4.0 μB, which isn't counted, since a carrier is in a band or a wide orbital there, which gains too much by exchange with itself in so small a cell.", "With r²SCAN, VASP also relaxed the states that are stable or nearly so in a larger supercell, of 96 atoms whose images lie 13.4 Å apart, and corrected them likewise. That changed their energies by +0.03 eV at +3, −0.10 eV at +2, −0.02 eV at +1, +0.06 eV at 0 and +0.09 eV at −1. DD-RSH-CAM wasn't run in that cell, and its energies at those charges are given the same changes. Any other charge takes the change of the nearest one that was repeated.", "Its levels in DD-RSH-CAM aren't settled, since at a charge of 0 a carrier has a wide orbital, which in so small a cell gains up to 0.2 eV too much by exchange with itself.", "Counting from the valence-band top, the study from r²SCAN's energies, in HSE06's gap of 2.3 eV, has (+2/+1) at 0.22 eV; (+1/0) at 2.24 eV. That puts (+2/+1) 2.08 eV and (+1/0) 0.06 eV below HSE06's conduction-band bottom.", "These further numbers aren't settled. By DD-RSH-CAM's own states, at +6, +5, +4, +3, +2, +1, 0, −1 and −2, (+2/+1) lies 0.37 eV above the valence-band top, and (+1/0) lies 0.10 eV below the conduction-band bottom. The energy of so spread an electron depends on the cell. At its one k-point, the perfect crystal's lowest empty level lies 0.46 eV above the conduction-band bottom, and the electron gains up to 0.24 eV by exchange with itself."]}, "run_times": ["HSE06 single point, with a search for lower states, in our DFT code, 2 runs (48 to 49 atoms): 125 to 295 s each on 8 vCPUs (Intel Xeon).", "HSE06 relaxation, with a search for lower states, in our DFT code, 11 runs (48 to 49 atoms): 138 to 1,953 s each on 8 vCPUs (Intel Xeon).", "HSE06 band edges of the host in our DFT code, 2 runs (8 atoms): 9 to 33 s each on 16 vCPUs (AMD EPYC, Intel Xeon).", "HSE06 relaxation of the host's own cell in our DFT code (8 atoms): 13 s on 8 vCPUs (AMD EPYC).", "DD-RSH-CAM single point, with a search for lower states, in our DFT code (48 atoms): 145 s on 8 vCPUs (AMD EPYC).", "DD-RSH-CAM relaxation, with a search for lower states, in our DFT code, 11 runs (48 to 49 atoms): 147 to 5,687 s each on 8 vCPUs (AMD EPYC, Intel Xeon).", "DD-RSH-CAM band edges of the host in our DFT code, 2 runs (8 atoms): 9 to 14 s each on 16 vCPUs (AMD EPYC).", "DD-RSH-CAM relaxation of the host's own cell in our DFT code (8 atoms): 17 s on 8 vCPUs (AMD EPYC).", "HSE06 single point of a reference in our DFT code (2 atoms): 29 s on 8 vCPUs (AMD EPYC).", "r²SCAN single point, with a search for lower states, in our DFT code, 4 runs (48 to 49 atoms): 27 to 127 s each on 8 vCPUs (AMD EPYC, Intel Xeon).", "r²SCAN single point of a reference in our DFT code (2 atoms): 8 s on 8 vCPUs (AMD EPYC)."]}